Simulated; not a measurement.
{"formula": "Ir2TiAl", "space_group": "I4/mmm", "property": "relaxed structure and formation energy", "method": {"name": "r²SCAN", "program": "our DFT code", "known_error": "On alloys and other crystals with few anions or none in our tests, it missed measured formation enthalpies by 0.05 eV per atom and volumes by 1.5% on average. Its competing phases and elements may have used one too. Put on one zero, their energies agreed within 0.13 meV per atom in nine of ten, but about one magnetic run in fifty ended in another state."}, "notes": ["A learned potential took the relaxation's first steps, and DFT finished it. No distortion of lower symmetry was looked for, except any that an order of spins or orbitals brings, so the crystal may be unstable against one.", "The values with spin–orbit coupling rest on a further run, with no atom moved. All the others leave it out. In our tests on six compounds, our DFT code and VASP differed by 0.01 eV per atom on average in the coupling's effect on the formation energy.", "The hull is built from a list of measured and predicted phases of these elements, in the same method. Most of those were relaxed by a learned potential and then loosely by DFT, which in a few left the potential's cell as it was.", "In our tests the cohesive energies of 22 transition metals missed by 0.4 eV per atom on average, and a compound carries its elements' errors in proportion.", "The states at the Fermi level are averaged over about 0.1 eV.", "The formation energy is relative to fcc Ir, ω-Ti (lower in r²SCAN than its usual form) and fcc Al."], "values": {"formation_energy_eV_per_atom": -1.078, "energy_above_hull_meV_per_atom": 0, "cohesive_energy_eV_per_atom": 6.71, "band_gap_eV": 0.0, "states_at_fermi_level_per_eV_per_atom": 0.22, "unenhanced_sommerfeld_coefficient_mJ_per_K2_per_mol_of_atoms": 0.52, "density_g_per_cm3": 13.39, "volume_Å3_per_atom": 14.24, "magnetic_order": "none", "formation_energy_with_spin_orbit_eV_per_atom": -1.057, "band_gap_with_spin_orbit_eV": 0.0, "states_at_fermi_level_with_spin_orbit_per_eV_per_atom": 0.23, "dimensions_of_bonding": 3, "is_polar": false, "nearest_neighbours_Å": {"Ir–Al": 2.66, "Ir–Ti": 2.66}, "neighbours": {"Ir": "4 Ti at 2.66 Å, 4 Al at 2.66 Å and 4 Ir at 2.91 Å [cuboctahedron]", "Ti": "8 Ir at 2.66 Å and 4 Al at 2.91 Å [cuboctahedron]", "Al": "8 Ir at 2.66 Å and 4 Ti at 2.91 Å [cuboctahedron]"}, "lowest_mixture_of_other_formulas": [{"formula": "TiIr3Al2", "space_group": "P4/mmm", "share_of_atoms": 0.667, "formation_energy_eV_per_atom": -1.032, "structure_is_from": "Alexandria"}, {"formula": "Ti5Ir6Al", "space_group": "Immm", "share_of_atoms": 0.333, "formation_energy_eV_per_atom": -0.998, "structure_is_from": "Alexandria"}], "energy_above_that_mixture_meV_per_atom": -58}, "structure": {"cell": {"a": 4.109, "c": 6.745}, "sites": [["Ir", "4d", 0, 0.5, 0.25], ["Ti", "2a", 0, 0, 0], ["Al", "2b", 0, 0, 0.5]], "relaxed_in": "r²SCAN", "before_relaxation": {"source": "a calculated one from the Open Quantum Materials Database", "space_group": "I4/mmm", "cell": {"a": 4.128, "c": 6.805}, "sites": [["Ir", "4d", 0, 0.5, 0.25], ["Ti", "2a", 0, 0, 0], ["Al", "2b", 0, 0, 0.5]]}}, "notes_on_the_results": {"notes": ["Another structure of this formula, one from the Materials Project in space group Fm-3m, lies 82 meV per atom above the crystal.", "The relaxed crystal is itself among the listed phases, one from OQMD.", "No lower state came from starting with parallel spins."]}, "run_times": {"relaxation_and_ground_state": ["The learned potential PET-MAD, first guess at the structure, which DFT may not use (4 atoms): 12 s on 4 vCPUs (AMD EPYC).", "Our DFT code, r²SCAN single point, 4 runs (4 atoms): from 6 s (600 k-points, light settings) to 8 s (600 k-points, spin-polarised, light settings) on 4 vCPUs (AMD EPYC), summing to 29 s.", "Our DFT code, r²SCAN relaxation (4 atoms, 9×9×9 k-mesh, 5 steps): 9 s on 4 vCPUs (AMD EPYC).", "Our DFT code, r²SCAN relaxation (4 atoms, 3,888 k-points, 4 steps): 9 s on 16 vCPUs (AMD EPYC).", "Our DFT code, r²SCAN single point with band energies (4 atoms, 800 k-points, bands at 336 k-points): 11 s on 4 vCPUs (AMD EPYC).", "Our DFT code, r²SCAN single point with density of states (4 atoms, 14×14×14 k-mesh): 10 s on 4 vCPUs (AMD EPYC).", "Our DFT code, r²SCAN+SOC single point with density of states (4 atoms, 14×14×14 k-mesh): 20 s on 16 vCPUs (AMD EPYC).", "Together these used 12 vCPU-minutes."]}}